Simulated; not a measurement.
{"formula": "Ti0.5Lu0.5B2", "space_group": "P6/mmm", "property": "random alloy", "of": {"alloy": "Ti1-xLuxB2", "x": 0.5}, "method": {"name": "r²SCAN on a special quasirandom cell of 60 atoms, at 0 K and without the entropy of mixing", "program": "The DFT code, and icet 4.0 for the arrangement", "known_error": "We have no test on such alloys, and in our tests on eight alloys of two metals, the mixing energy missed the measured or fitted one by 17 meV per atom on average, and by 48 in Cu–Au."}, "notes": ["Neither end member was found to have moments, and the cell was calculated without spin.", "The distances are means over each shared site's 12 nearest atoms.", "The formation energy is relative to hcp Lu (ferromagnetic in r²SCAN, unlike the real metal; the moments lower that metal by about 25 meV per Lu atom), ω-Ti (lower in r²SCAN than its usual form) and α-rhombohedral B."], "values": {"mixing_energy_meV_per_atom": 59.5, "interaction_parameter_eV_per_shared_site": 0.714, "formation_energy_eV_per_atom": -0.883, "density_g_per_cm3": 7.53, "volume_Å3_per_atom": 9.78, "volume_above_vegards_law_percent": 0.2, "mean_nearest_neighbour_distances_Å": {"Ti–B": 2.48, "Lu–B": 2.53}}, "structure": {"cell": {"a": 3.124, "c": 3.472}, "sites": [[{"Ti": 0.5, "Lu": 0.5}, "1a", 0, 0, 0], ["B", "2d", "1/3", "2/3", 0.5]], "relaxed_in": "r²SCAN", "starting_structure": "one between the relaxed TiB2 and LuB2, both begun in the structure of TiB2, which is a measured one from the Crystallography Open Database"}, "ground_state": {"method": "r²SCAN", "program": "dft", "energy_above_hull_meV_per_atom": 60}, "notes_on_the_results": {"notes": ["The mixing energy takes the end members on the cell's own k-points, and would be 59.7 meV per atom with them on their usual meshes. In our tests on small cells of metals, the k-points left errors of up to 4 meV per atom in the mixing energy.", "The structure is the supercell's average, in TiB2's symmetry, and the atoms lie up to 0.12 Å from its sites. A learned potential took the relaxation's first steps, and DFT finished it."]}, "run_times": {"this_property": ["r²SCAN single point, 5 runs (3 atoms): from 3 s (448 k-points, spin-polarised) to 16 s (3,600 k-points) on 4 vCPUs, summing to 30 s.", "r²SCAN relaxation, 2 runs (3 atoms): 4 s (12×12×12 k-mesh, 6 steps) and 20 s (10,164 k-points, 7 steps) on 4 vCPUs.", "r²SCAN single point with band energies (3 atoms, 2,028 k-points, bands at 580 k-points): 4 s on 4 vCPUs (Intel Xeon 6975P-C).", "The learned potential PET-MAD, first guess at the structure, which DFT may not use (3 atoms): 11 s on 4 vCPUs (AMD EPYC).", "r²SCAN single point, 4 runs (3 atoms): from 5 s (294 k-points, spin-polarised) to 8 s (1,210 k-points, spin-polarised, light settings) on 4 vCPUs (Intel Xeon), summing to 26 s.", "r²SCAN single point, 2 runs: 16 s (3 atoms, 3,600 k-points) and 2.9 min (60 atoms, 180 k-points) on 16 vCPUs (Intel Xeon).", "r²SCAN relaxation (3 atoms, 1,440 k-points, 5 steps): 9 s on 4 vCPUs (Intel Xeon).", "r²SCAN relaxation, 2 runs: 11 s (3 atoms, 7,938 k-points, 4 steps) and 2.9 min (60 atoms, 80 k-points, 5 steps) on 16 vCPUs (Intel Xeon).", "r²SCAN single point with band energies (3 atoms, 1,584 k-points, bands at 448 k-points): 9 s on 4 vCPUs (Intel Xeon).", "The learned potential PET-MAD, relaxations of the shaken end members, with the choice of their supercell (60 atoms): 31 s on 4 vCPUs (AMD EPYC).", "icet and the learned potential PET-MAD, search for a special quasirandom structure, and its relaxation to start DFT from (60 atoms): 31 s on 4 vCPUs (AMD EPYC).", "Together these used 1.8 vCPU-hours.", "Its runs, timed or not, include those on its pure end members."]}}